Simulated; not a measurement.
{"material": "AlN with Mg on 25% of the cation sites and Mo on 8.33% of the cation sites, stress-free", "series": ["AlN with 3n Mg on cation sites and n Mo on cation sites, in a cell of 48 formula units, stress-free: the number n changes"], "method": "Plane-wave PAW DFT in our DFT code, with static nuclei, in a neutral periodic cell of 48 formula units, Al32Mg12Mo4N48. Structures were searched with the learned potential PET-MAD, which also proposed the steps, and relaxed on r²SCAN+rVV10's forces at the k-point (¼, ¼, ¼). Values in r²SCAN, PBEsol and LDA are each relaxed again in that functional, on its own lattice, and HSE06's are single points on the r²SCAN+rVV10 structures. Energies, gaps and charges are taken on four k-points that include Γ, after a search for lower electronic states, which also tries spin in the main method, and in the others if the gap is narrow. A gap is between the last filled and the first empty level there, a defect's included. The smooth cutoff is centred at 570 eV, or 510 eV in HSE06. The cell's size and c/a are free, and it keeps its hexagonal or cubic shape. The cations are in one fixed quasi-random arrangement. Coordinations are Hoppe's effective ones, with their weighted bond lengths. The layered structure is the wurtzite's own cell, relaxed with each column's mean buckling held at zero, so it needn't be a minimum. Rock salt and zinc blende have a quasi-random arrangement of their own. Two cells' levels are lined up by the mean electrostatic potential at their N atoms. There is no vibrational, surface or interface energy.", "known_errors": ["The checks against measurements give mean differences, for r²SCAN+rVV10 unless another method is named. Our marks were set beforehand. A value's is in brackets, and changes between compositions or stresses have to be within 50% of their size, with 80% going the right way.", "The lattice constant a, against AlScN and GaScN films: 0.8% off on 13 values (mark 1%); the changes are 31% off; 9 of 9 go the right way. This met our marks.", "The ratio c/a, against AlScN, AlBN, GaScN and ZnMgO films: 0.9% off on 20 values (mark 1.5%); the changes are 33% off; 12 of 12 go the right way. This met our marks.", "The HSE06 gap, against AlScN, AlBN, AlYN and ZnMgO films: 12% off on 13 values (mark 10%); the changes are 39% off; 7 of 8 go the right way. This missed our marks.", "The dopant's share past which rock salt is lower than wurtzite, against where it first appears in films: 33% off on 4 values (mark 25%). This missed our marks. It's 49% against 35 to 40% in AlScN, 37% against 58% in ZnMgO, and 19% against 30% in AlCrN.", "Other dopants weren't checked, nor the effects of vacancies or strain.", "VASP's r²SCAN+rVV10 differs by 1% on 7 energies (of 339 meV per formula unit on average).", "In undoped crystals, on 33 energies (of 350 meV per formula unit on average), the differences from the RPA are 3% for r²SCAN+rVV10, 5% for r²SCAN, 9% for PBEsol, 6% for LDA and 4% for HSE06.", "A doped cell's stress-free phases are searched twice, the second time harder. So a lower form may remain.", "Another quasi-random arrangement of the dopants changed 36 energies between phases by 5% on average, and 27 meV per formula unit at most."], "doubts": ["Some of these results are doubtful; see the notes after them."], "energy_over_the_wurtzite_phase_meV_per_formula_unit": {"layered hexagonal (held flat)": {"r²SCAN+rVV10": 96.2, "r²SCAN": 107.5, "PBEsol": 68.1, "LDA": 56.0, "HSE06": 106.0, "methods_agree_on_the_sign": "yes"}, "rock salt": {"r²SCAN+rVV10": 80.8, "r²SCAN": 124.6, "PBEsol": 12.7, "LDA": -15.0, "HSE06": 93.7, "methods_agree_on_the_sign": "no"}, "zinc blende": {"r²SCAN+rVV10": 8.3, "r²SCAN": 8.4, "PBEsol": 6.0, "LDA": 6.0, "HSE06": 9.3, "methods_agree_on_the_sign": "yes"}}, "lowest_of_these": {"r²SCAN+rVV10": "wurtzite", "r²SCAN": "wurtzite", "PBEsol": "wurtzite", "LDA": "rock salt", "HSE06": "wurtzite"}, "changes": {"from": "AlN, stress-free", "the layered hexagonal (held flat) phase's energy over the wurtzite phase's, in meV per formula unit": {"r²SCAN+rVV10": -121.2, "r²SCAN": -119.9, "PBEsol": -116.6, "LDA": -125.2, "HSE06": -109.9, "methods_agree_on_the_sign": "yes"}, "the rock salt phase's energy over the wurtzite phase's, in meV per formula unit": {"r²SCAN+rVV10": -220.1, "r²SCAN": -217.6, "PBEsol": -196.0, "LDA": -209.0, "HSE06": -196.7, "methods_agree_on_the_sign": "yes"}, "the zinc blende phase's energy over the wurtzite phase's, in meV per formula unit": {"r²SCAN+rVV10": -39.6, "r²SCAN": -39.9, "PBEsol": -38.5, "LDA": -39.1, "HSE06": -43.0, "methods_agree_on_the_sign": "yes"}, "the wurtzite phase's gap, in eV": {"r²SCAN+rVV10": -4.62, "r²SCAN": -4.61, "PBEsol": -3.93, "LDA": -4.28, "HSE06": -4.7, "methods_agree_on_the_sign": "yes"}, "the wurtzite phase's last filled and first empty levels, in eV": {"HSE06": [1.7, -3.0]}}, "phases": {"wurtzite": {"search": "PET-MAD relaxed 51 starts, of which 51 kept this phase, and r²SCAN+rVV10 refined 2.", "r²SCAN+rVV10": {"a_A": 3.204, "c_A": 5.037, "c_over_a": 1.572, "mean_u": 0.3849, "least_and_most_buckling_of_a_column_A": [0.38, 0.7], "volume_per_cation_site_A3": 22.39, "by_element": {"Al": {"coordination": 3.8, "bond_A": 1.888, "bader_charge_e": 2.49}, "Mo": {"coordination": 3.9, "bond_A": 1.865, "bader_charge_e": 2.25}, "Mg": {"coordination": 3.8, "bond_A": 2.049, "bader_charge_e": 1.7}, "N": {"coordination": 3.7, "bond_A": 1.914, "bader_charge_e": -2.27}}}, "r²SCAN": {"a_A": 3.208, "c_A": 5.048}, "PBEsol": {"a_A": 3.213, "c_A": 5.042}, "LDA": {"a_A": 3.186, "c_A": 4.995}, "gap_eV": {"r²SCAN+rVV10": 0.27, "r²SCAN": 0.29, "PBEsol": 0.18, "LDA": 0.14, "HSE06": 0.93}}, "layered hexagonal (held flat)": {"r²SCAN+rVV10": {"a_A": 3.382, "c_A": 4.223, "c_over_a": 1.249, "mean_u": 0.5, "least_and_most_buckling_of_a_column_A": [0.0, 0.0], "volume_per_cation_site_A3": 20.92, "by_element": {"Al": {"coordination": 4.4, "bond_A": 1.946, "bader_charge_e": 2.52}, "Mo": {"coordination": 4.3, "bond_A": 1.931, "bader_charge_e": 2.23}, "Mg": {"coordination": 4.8, "bond_A": 2.086, "bader_charge_e": 1.71}, "N": {"coordination": 4.4, "bond_A": 1.972, "bader_charge_e": -2.29}}, "moment_muB": -1.0}, "r²SCAN": {"a_A": 3.387, "c_A": 4.231}, "PBEsol": {"a_A": 3.393, "c_A": 4.222}, "LDA": {"a_A": 3.365, "c_A": 4.179}, "gap_eV": {"r²SCAN+rVV10": 0.0, "r²SCAN": 0.0, "PBEsol": 0.0, "LDA": 0.0, "HSE06": 0.49}, "last_filled_and_first_empty_levels'_shifts_from_the_wurtzite_phase_eV": {"HSE06": [0.03, -0.41]}}, "rock salt": {"search": "PET-MAD relaxed 51 starts, of which 51 kept this phase, and r²SCAN+rVV10 refined 2.", "r²SCAN+rVV10": {"a_A": 4.138, "volume_per_cation_site_A3": 17.71, "by_element": {"Al": {"coordination": 5.8, "bond_A": 2.036, "bader_charge_e": 2.53}, "Mg": {"coordination": 5.9, "bond_A": 2.133, "bader_charge_e": 1.71}, "Mo": {"coordination": 5.2, "bond_A": 1.983, "bader_charge_e": 2.36}, "N": {"coordination": 5.7, "bond_A": 2.053, "bader_charge_e": -2.31}}}, "r²SCAN": {"a_A": 4.144}, "PBEsol": {"a_A": 4.145}, "LDA": {"a_A": 4.108}, "gap_eV": {"r²SCAN+rVV10": 0.93, "r²SCAN": 0.97, "PBEsol": 0.72, "LDA": 0.61, "HSE06": 1.54}, "last_filled_and_first_empty_levels'_shifts_from_the_wurtzite_phase_eV": {"HSE06": [-0.58, 0.03]}}, "zinc blende": {"search": "PET-MAD relaxed 51 starts, of which 51 kept this phase, and r²SCAN+rVV10 refined 2.", "r²SCAN+rVV10": {"a_A": 4.478, "volume_per_cation_site_A3": 22.44, "by_element": {"Al": {"coordination": 3.8, "bond_A": 1.893, "bader_charge_e": 2.48}, "Mg": {"coordination": 3.8, "bond_A": 2.045, "bader_charge_e": 1.69}, "Mo": {"coordination": 4.0, "bond_A": 1.864, "bader_charge_e": 2.25}, "N": {"coordination": 3.7, "bond_A": 1.918, "bader_charge_e": -2.27}}}, "r²SCAN": {"a_A": 4.484}, "PBEsol": {"a_A": 4.488}, "LDA": {"a_A": 4.45}, "gap_eV": {"r²SCAN+rVV10": 0.94, "r²SCAN": 0.95, "PBEsol": 0.77, "LDA": 0.74, "HSE06": 1.72}, "last_filled_and_first_empty_levels'_shifts_from_the_wurtzite_phase_eV": {"HSE06": [-0.41, 0.39]}}}, "r²SCAN+rVV10_structure_of_the_wurtzite_phase": {"cell_A": [[9.611, 0.0, 0.0], [0.0, 11.098, 0.0], [0.0, 0.0, 10.075]], "fractional_positions": {"Al": "0.0056 0.0055 0.0042; 0.1590 0.2496 0.9973; 0.9903 0.1609 0.2534; 0.9977 0.0017 0.5003; 0.1604 0.2443 0.4962; 0.9907 0.1629 0.7535; 0.1587 0.4172 0.7580; 0.0011 0.6825 0.2584; 0.1622 0.9184 0.2577; 0.9886 0.5030 0.5041; 0.0009 0.6725 0.7536; 0.1481 0.9114 0.7552; 0.3373 0.1631 0.2619; 0.5084 0.4116 0.2561; 0.5061 0.2493 0.4826; 0.3259 0.5047 0.9979; 0.5020 0.7351 0.0023; 0.4957 0.9131 0.2562; 0.5076 0.7495 0.5019; 0.5126 0.9140 0.7417; 0.8352 0.2521 0.0042; 0.6696 0.1696 0.2546; 0.6714 0.9970 0.4974; 0.8327 0.2520 0.5010; 0.6797 0.1603 0.7456; 0.8373 0.4139 0.7519; 0.6719 0.5050 0.0003; 0.8448 0.9115 0.2566; 0.6707 0.5033 0.4934; 0.8332 0.7471 0.4975; 0.6698 0.6774 0.7504; 0.8359 0.9147 0.7388", "Mo": "0.1644 0.4127 0.2501; 0.3303 0.1642 0.7427; 0.5026 0.4160 0.7460; 0.6703 0.9989 0.9993", "Mg": "0.9962 0.5003 0.9900; 0.1614 0.7506 0.0003; 0.1655 0.7539 0.4945; 0.3299 0.9884 0.0097; 0.5009 0.2517 0.0086; 0.3344 0.9952 0.4825; 0.3359 0.6805 0.2525; 0.3406 0.5042 0.4897; 0.3316 0.6786 0.7432; 0.8256 0.4171 0.2520; 0.8353 0.7435 0.0040; 0.6641 0.6703 0.2508", "N": "0.9973 0.0043 0.1905; 0.1636 0.2440 0.1909; 0.9950 0.1699 0.4424; 0.1526 0.4096 0.4362; 0.9940 0.0056 0.6912; 0.1597 0.2465 0.6909; 0.9971 0.1710 0.9413; 0.1775 0.4065 0.9416; 0.0186 0.5017 0.1998; 0.1569 0.7607 0.2048; 0.9873 0.6570 0.4421; 0.1510 0.9307 0.4394; 0.0012 0.4952 0.6938; 0.1529 0.7589 0.6971; 0.9968 0.6636 0.9309; 0.1544 0.9299 0.9349; 0.3344 0.0043 0.2117; 0.4996 0.2450 0.2089; 0.3324 0.1821 0.4509; 0.5166 0.4104 0.4444; 0.3380 0.0045 0.7045; 0.5083 0.2424 0.6928; 0.3232 0.1709 0.9226; 0.4966 0.4233 0.9268; 0.3315 0.4804 0.1926; 0.5035 0.7680 0.1782; 0.3486 0.6742 0.4534; 0.5183 0.9138 0.4403; 0.3359 0.4777 0.6981; 0.5146 0.7593 0.6907; 0.3425 0.6588 0.9489; 0.5181 0.9170 0.9333; 0.6697 0.0032 0.1864; 0.8322 0.2393 0.1890; 0.6709 0.1636 0.4438; 0.8313 0.4142 0.4579; 0.6711 0.0022 0.6895; 0.8333 0.2493 0.6924; 0.6738 0.1603 0.9364; 0.8171 0.4063 0.9367; 0.6507 0.4935 0.1803; 0.8414 0.7571 0.2028; 0.6702 0.6642 0.4572; 0.8347 0.9193 0.4447; 0.6641 0.5002 0.6939; 0.8340 0.7528 0.6905; 0.6594 0.6598 0.9337; 0.8320 0.9325 0.9354"}}, "notes_on_the_results": {"doubts": ["The search for electronic states lowered the layered phase by 0.07 eV a cell in r²SCAN+rVV10, 0.07 eV a cell in r²SCAN, 0.03 eV a cell in PBEsol and 0.30 eV a cell in HSE06. The lower energy is used, but the atoms weren't relaxed again in that state.", "In r²SCAN+rVV10 the layered phase has almost no gap, for which these k-points are few.", "In the r²SCAN+rVV10 relaxation's own k-point and electronic state, the layered phase lies at 99.9 meV per formula unit, and not 96.2."]}, "run_times": ["one phase's search with PET-MAD, and its r²SCAN+rVV10 relaxations in our DFT code, 6 runs (96 atoms): 89 to 1,146 s each on 8 vCPUs (AMD EPYC, Intel Xeon).", "one route's r²SCAN+rVV10 relaxations and elastic bands in our DFT code, with starts and steps from PET-MAD (96 atoms): 1,236 s on 8 vCPUs (AMD EPYC).", "r²SCAN+rVV10 single points in our DFT code, with a search for lower electronic states and Bader charges (96 atoms): 2,337 s on 8 vCPUs (Intel Xeon).", "the phases, bands and saddle relaxed again in r²SCAN, in our DFT code, with steps from PET-MAD (96 atoms): 674 s on 8 vCPUs (Intel Xeon).", "r²SCAN single points in our DFT code, with a search for lower electronic states (96 atoms): 2,503 s on 8 vCPUs (AMD EPYC).", "the phases, bands and saddle relaxed again in PBEsol, in our DFT code, with steps from PET-MAD (96 atoms): 841 s on 8 vCPUs (Intel Xeon).", "PBEsol single points in our DFT code, with a search for lower electronic states (96 atoms): 608 s on 8 vCPUs (AMD EPYC).", "the phases, bands and saddle relaxed again in LDA, in our DFT code, with steps from PET-MAD (96 atoms): 732 s on 8 vCPUs (Intel Xeon).", "LDA single points in our DFT code, with a search for lower electronic states (96 atoms): 517 s on 8 vCPUs (AMD EPYC).", "HSE06 single points in our DFT code, with a search for lower electronic states (96 atoms): 185 s on one H100."]}